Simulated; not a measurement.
{"formula": "Na3LiSn2O6", "space_group": "C2/m", "property": "refractive index and optical absorption", "method": {"name": "r²SCAN by independent particles, moved to HSE06's gap, without excitons, local fields, phonons or spin–orbit coupling", "program": "dft", "known_error": "In our tests on 54 crystals with direct gaps over 1.2 eV, it missed the refractive index measured below the gap by 3% on average, while Abbe numbers were about a quarter too high, and absorption near the edge was often only half the measured."}, "notes": ["The remaining notes are on the crystal's structure and ground state.", "The gap in r²SCAN is typically 20 to 30% too narrow, by our tests."], "caution": "The crystal's structure or ground state is in some doubt; see the notes after the results.", "structure": {"cell": {"a": 5.499, "b": 9.56, "c": 5.522, "beta": 107.14}, "sites": [["Na", "2a", 0, 0, 0], ["Na", "4h", 0, 0.1571, 0.5], ["Li", "2d", 0, 0.5, 0.5], ["Sn", "4g", 0, 0.3333, 0], ["O", "4i", 0.3126, 0, 0.7701], ["O", "8j", 0.2505, 0.3179, 0.7843]], "relaxed_in": "r²SCAN", "starting_structure": "a calculated one from the Open Quantum Materials Database"}, "values": {"refractive_index_at_long_wavelengths": 1.77, "electronic_permittivity": 3.15, "refractive_index_at_589_nm": 1.8, "refractive_index_at_589_nm_by_polarisation": {"perpendicular to the ab plane": 1.78, "along a": 1.81, "along b": 1.82}, "birefringence_at_long_wavelengths": 0.041, "birefringence_at_589_nm": 0.044, "abbe_number": 38, "onset_of_direct_absorption_at_1_per_μm_eV": 4.72, "onset_above_band_gap_eV": 0.22, "onset_of_direct_absorption_at_10_per_μm_eV": 5.21, "direct_absorption_at_589_nm_per_μm": 0, "efficiency_of_an_ideal_solar_cell_0.5_μm_thick_by_direct_absorption_percent": 0.0}, "ground_state": {"method": "r²SCAN", "program": "dft", "energy_above_hull_meV_per_atom": 20, "magnetic_order": "none"}, "notes_on_the_results": {"notes": ["Every transition is moved up by 0.99 eV, which makes the least direct gap 4.67 eV, as in HSE06. The band gap in HSE06 is 4.49 eV, and without phonons nothing is absorbed between the two.", "The transition across r²SCAN's least direct gap, at Γ, is allowed: its Kane energy 2|p|²/m is 1.91 eV, as a mean over polarisations.", "Some polarisation reaches 1 per μm at 4.67 eV, and at 4.92 eV all of them do, a spread of 0.25 eV. The first polarisation lies at 49° from c and the last at 32° from a, 90° apart.", "Up to 12 eV, the mean ε₂, smoothed by 0.1 eV, has peaks of 1.8 at 7.0 eV and 4.1 at 10.0 eV.", "The onsets share the error of HSE06's gap. In our tests on crystals other than halides to which it gave 4 to 6 eV, HSE06 missed 14 measured band gaps by 0.4 eV on average, nearly always too narrow, and 28 edges of absorption by as much, either way.", "The remaining notes are on the crystal's structure and ground state.", "The crystal lies 20 meV per atom above another structure of this formula, one from Alexandria in space group C2/m too but with its atoms arranged differently."]}, "run_times": {"this_property": ["HSE06 single point with band energies (12 atoms, 36 k-points, bands at 4 k-points): 9 s on 16 vCPUs (Intel Xeon).", "r²SCAN single point with independent-particle optics (12 atoms, 5×5×5 k-mesh, 80 bands, k·p interpolation between the k-points): 67 s on 4 vCPUs (Intel Xeon).", "r²SCAN single point with independent-particle optics (12 atoms, 5×5×5 k-mesh, 1 k-point for the optics, 20 empty bands): 22 s on 4 vCPUs (Intel Xeon).", "Together these used 8.3 vCPU-minutes."]}}